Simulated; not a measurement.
{"formula": "Sc4Bi3Te", "space_group": "Cmmm", "property": "surface energy and work function", "of": {"face": "(0 1 0)", "terminations": ["Sc2BiTe, with Sc2Bi2 at 2.98 Å beneath it as cut", "Sc2Bi2, with Sc2BiTe at 2.98 Å beneath it as cut"]}, "method": {"name": "r²SCAN+rVV10 on a slab", "program": "dft", "known_error": "In our r²SCAN tests, work functions were 0.2 eV too low on average and up to 0.7 (37 faces of 16 crystals), and five elements' mean surface energies within 21% of measurement; compounds' are untested."}, "notes": ["The surface stress is rough: in our test on one face of a metal, it went from 0.8 to 1.9 N/m with the mesh and the thickness.", "The cut breaks 8.5 Sc–Bi (2.97 to 2.98 Å) and 2.8 Sc–Te (2.99 Å) bonds per nm², for the two new faces together.", "The slab's two sides differ, so its energy and stress are their means, and any pair of numbers is in the order of the terminations.", "The slab is bare and stoichiometric. A learned potential (PET-OMat) chose its cut and starting positions, from which r²SCAN+rVV10 relaxed it, with its middle held. A reconstruction may have been missed, and no other thickness was tried.", "The values leave out spin–orbit coupling."], "values": {"mean_surface_energy_J_per_m2": 0.65, "work_function_eV": [3.51, 3.89], "mean_tensile_surface_stress_averaged_over_directions_N_per_m": 1.4, "outer_atoms_move_out_from_slab_middle_A": [{"Sc": -0.19, "Bi": 0.25, "Te": 0.12}, {"Sc": -0.16, "Bi": 0.16}]}, "structure": {"cell": {"a": 8.417, "b": 11.905, "c": 4.209}, "sites": [["Sc", "4g", 0.2523, 0, 0], ["Sc", "4j", 0, 0.2509, 0.5], ["Bi", "2c", 0.5, 0, 0.5], ["Bi", "4e", 0.25, 0.25, 0], ["Te", "2d", 0, 0, 0.5]], "relaxed_in": "r²SCAN+rVV10", "starting_structure": "a calculated one from the Alexandria database", "slab": {"atoms": 24, "thickness_A": 17.9, "surface_cell": {"a": 4.21, "b": 8.42, "gamma": 90.0}}}, "ground_state": {"method": "r²SCAN+rVV10", "program": "dft", "energy_above_hull_meV_per_atom": 13, "magnetic_order": "none"}, "run_times": {"this_property": ["The learned potential PET-OMat, first guess at the structure, which DFT may not use (8 atoms): 9 s on 4 vCPUs (Intel Xeon).", "The learned potential PET-OMat, screening and relaxations of candidate slabs, 3 runs (at most 112 atoms): from 31 s (1 face) to 1.9 min (13 faces) on 16 vCPUs, summing to 3.3 min.", "r²SCAN+rVV10 relaxation in a fixed cell, 2 runs (cell with vacuum): 4 s (32 atoms, 25 k-points, 5 steps) and 5 s (24 atoms, 45 k-points, 4 steps) on one H100 GPU.", "r²SCAN+rVV10 single point, 4 runs: from 26 s (8 atoms, 1,001 k-points) to 4.4 min (32 atoms, 49 k-points, cell with vacuum) on 4 vCPUs, summing to 6.9 min.", "r²SCAN+rVV10 relaxation in a fixed cell (32 atoms, 25 k-points, cell with vacuum, 5 steps): 48 s on 16 vCPUs (AMD EPYC).", "r²SCAN+rVV10 single point, 2 runs: 37 s (32 atoms, 56 k-points, cell with vacuum) and 66 s (16 atoms, 560 k-points) on 16 vCPUs.", "Together these used 2.0 vCPU-hours and 9 s of an H100.", "These runs were for 3 cuts of its faces together."]}}